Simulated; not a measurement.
{"formula": "Li4MnTi3S8", "space_group": "R-3m", "property": "plasma frequency and Fermi velocity", "method": {"name": "r²SCAN", "program": "The DFT code and BoltzTraP2 26.3.1", "known_error": "In our tests on 28 metals, its plasma frequencies missed the measured ones by 13% in the median and were mostly too high, most of all in the magnets Fe and FeSn, at 1.7 and 2.6 times the measured."}, "notes": ["BoltzTraP2 interpolated the bands from 826 irreducible k-points. The sums over the Fermi surface are at 300 K, without spin–orbit coupling. The plasma frequency is Drude's, unscreened. All electrons are taken to have one mean free path λ, which isn't calculated. Correlations that make electrons heavier are left out.", "These are the figures of the magnetic order that is given, and can change much with that order.", "The remaining notes are on the crystal's structure and ground state.", "Without a U, r²SCAN can turn an insulating sulfide or selenide with moments into a metal, as r²SCAN did GaV₄S₈ in our tests, though most such metals had no gap in HSE06 either.", "r²SCAN can give a metal moments that are too large, or that the real one lacks, and can choose the wrong order."], "caution": "Some of these results are doubtful; see the notes after them.", "values": {"plasma_frequency_eV": 1.51, "rms_fermi_velocity_1e5_m_per_s": 2.56, "resistivity_times_mean_free_path_1e-16_ohm_m2": 56.9, "lowest_plasma_frequency_eV": 0.16, "highest_plasma_frequency_eV": 1.85, "resistivity_times_mean_free_path_along_best_axis_1e-16_ohm_m2": 38.1, "resistivity_times_mean_free_path_along_worst_axis_1e-16_ohm_m2": null}, "structure": {"cell": {"a": 7.09, "c": 18.134}, "sites": [["Li", "3a", 0, 0, 0], ["Li", "9e", 0.5, 0, 0], ["Mn", "3b", 0, 0, 0.5], ["Ti", "9d", 0.5, 0, 0.5], ["S", "6c", 0, 0, 0.2451], ["S", "18h", 0.1634, 0.8366, 0.0886]], "relaxed_in": "r²SCAN", "starting_structure": "a calculated one from the Alexandria database"}, "ground_state": {"method": "r²SCAN", "program": "dft", "energy_above_hull_meV_per_atom": 9, "magnetic_order": "antiferromagnetic", "kind_of_order_is_decided_in_this_method": false}, "notes_on_the_results": {"notes": ["The plasma frequency is 1.85 eV in the ab plane and 0.16 along c, with a root mean square of 1.51. On their own k-mesh, these sums have 0.22 states per eV and atom at the Fermi level.", "The resistivity times λ is 38.1 × 10⁻¹⁶ Ω m² in the ab plane and 5700 along c, with a harmonic mean of 56.9. A product of over 999 isn't given as a value, since it is only rough, and the k-mesh's noise can make it far too low.", "A plasma frequency under 0.2 eV may be mostly the k-mesh's noise.", "The remaining notes are on the crystal's structure and ground state.", "The magnetic order is undecided, since the lowest states are too close to rank with confidence."]}, "run_times": {"this_property": ["r²SCAN single point with band energies, 10 runs (32 atoms, 512 k-points, spin-polarised): from 41 s (bands at 132 k-points) to 4.7 min (bands at 396 k-points) on 16 vCPUs, summing to 30 min.", "BoltzTraP2, band interpolation and Boltzmann transport, 5 runs (32 atoms): from 3 s (12 bands, 28 irreducible k-points) to 12 s (18 bands, 826 irreducible k-points) on 4 vCPUs (AMD EPYC), summing to 31 s.", "Together these used 8.0 vCPU-hours."]}}